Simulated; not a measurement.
{"formula": "Ra3SrPo4", "space_group": "Cmmm", "property": "electric field gradients and quadrupole couplings", "method": {"name": "r²SCAN+rVV10", "program": "dft", "known_error": "In our tests on 74 crystals, 83 quadrupole couplings of various elements lay typically 10% from the measured ones, and within 25% four times in five, though small ones can be far off."}, "notes": ["The gradients are for atoms at rest. Vzz is the tensor's principal value of largest size. A coupling is the size of eQVzz/h, for the isotope's tabulated quadrupole moment Q (Stone, IAEA, INDC(NDS)-0833, 2021). A site's number counts its element's sites in the structure's order.", "Spin–orbit coupling is left out, which can move the gradients at and beside Po. In our tests it moved some heavy elements' by next to nothing, and Bi's in Bi₂Se₃ by over half.", "The remaining notes are on the crystal's structure and ground state.", "Nearly all the compounds of Po and Ra from which the hull is built are copies of like elements' compounds, so a missing competing phase is likelier than usual.", "Without spin–orbit coupling, the gap in r²SCAN+rVV10 of a compound of Pb, Bi or Po can be far wider than the real one, as it is in PbTe and Bi₂Te₃.", "With spin–orbit coupling a gap in r²SCAN+rVV10 is usually too narrow, so it needn't be nearer the real one than the gap without."], "caution": "Some of these results are doubtful; see the notes after them.", "values": {"sites": {"Ra1": {"Vzz_1e21_V_per_m2": -1.62, "asymmetry": 0.93}, "Ra2": {"Vzz_1e21_V_per_m2": 2.73, "asymmetry": 0.96}, "Sr": {"Vzz_1e21_V_per_m2": 0.39, "asymmetry": 0.31, "Vzz_axis": "along a", "isotope": "87Sr", "quadrupole_coupling_size_MHz": 2.91, "highest_NQR_line_MHz": 0.481}, "Po1": {"Vzz_1e21_V_per_m2": -12.1, "asymmetry": 0.06}, "Po2": {"Vzz_1e21_V_per_m2": 12.0, "asymmetry": 0.01}}}, "structure": {"cell": {"a": 10.217, "b": 14.443, "c": 5.106}, "sites": [["Ra", "2a", 0, 0, 0], ["Ra", "4f", 0.25, 0.25, 0.5], ["Sr", "2b", 0.5, 0, 0], ["Po", "4h", 0.2629, 0, 0.5], ["Po", "4i", 0, 0.2568, 0]], "relaxed_in": "r²SCAN+rVV10", "starting_structure": "a guess, made by putting other elements into another crystal's structure, with its cell estimated from like compounds, by learned potentials and a fit to DFT's volumes"}, "ground_state": {"method": "r²SCAN+rVV10", "program": "dft", "energy_above_hull_meV_per_atom": 19, "magnetic_order": "none"}, "notes_on_the_results": {"notes": ["We haven't compared a gradient at Ra1, Ra2, Po1 and Po2 with measurement, so the known error doesn't cover it.", "Where the asymmetry is near 1, Vzz's sign and axis say little."]}, "run_times": {"this_property": ["r²SCAN+rVV10 single point with electric field gradients (8 atoms, 120 k-points): 55 s on 4 vCPUs (Intel Xeon)."]}}